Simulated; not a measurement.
{"formula": "TiAl3", "space_group": "I4/mmm", "property": "relaxed structure and ground state", "method": {"name": "MS2", "program": "VASP 6.6.1", "in_general": "The crystal is relaxed with density functional theory in VASP, a plane-wave PAW code, using MS2, a meta-GGA functional, with spin. DFT starts from a learned potential's guess (PET-MAD or PET-OMat) where that lies near the starting structure, and from the starting structure too where the guess goes far. A few collinear magnetic orders are tried wherever a moment survives, and the relaxation keeps the starting symmetry unless such an order lowers it. All this is at 0 K, for perfectly ordered crystals, without zero-point energy, spin–orbit coupling, a Hubbard U or long-range dispersion forces. VASP gives the energies, forces and stresses, and our own optimiser moves the atoms and the cell, with the stress corrected for the finite cutoff. In our tests, runs on one structure settled in states up to 0.17 eV per atom apart, and volumes were up to 8% too small."}, "values": {"volume_Å3_per_atom": 15.67, "density_g_per_cm3": 3.41, "formation_energy_eV_per_atom": -0.401, "band_gap_eV": 0.0, "magnetic_order": "none"}, "structure": {"cell": {"a": 3.823, "c": 8.577}, "sites": [["Ti", "2a", 0, 0, 0], ["Al", "2b", 0, 0, 0.5], ["Al", "4d", 0, 0.5, 0.25]], "relaxed_in": "MS2", "starting_structure": "a calculated one from the Materials Project", "before_relaxation": {"space_group": "I4/mmm", "cell": {"a": 3.822, "c": 8.561}, "sites": [["Ti", "2a", 0, 0, 0], ["Al", "2b", 0, 0, 0.5], ["Al", "4d", 0, 0.5, 0.25]]}}, "notes_on_the_results": {"notes": ["Relaxed TiAl₃: space group I4/mmm, 4 atoms in the primitive cell, 15.67 Å³ per atom, 3.41 g/cm³", "Neighbours: Ti has 12 Al (4 at 2.70 and 8 at 2.87 Å) [cuboctahedron]. Al1 has 4 Ti at 2.70 Å and 8 Al at 2.87 Å [cuboctahedron]. Al2 has 8 Al (4 at 2.70 and 4 at 2.87 Å) and 4 Ti at 2.87 Å [cuboctahedron]. The shortest Ti–Ti distance is 3.82 Å.", "Formation energy: −0.401 eV per atom, from hcp Ti (space group P6_3/mmc) and fcc Al (space group Fm-3m).", "Magnetism: no moments survive from a start with parallel spins.", "Band gap (MS2): none, so it is a metal. The density of states at the Fermi level, averaged over about 0.1 eV, is 0.42 per eV per atom."]}, "run_times": {"this_calculation": ["VASP, MS2 single point (4 atoms, 75 k-points, spin-polarised, light settings): 32 s on 4 vCPUs (AMD EPYC).", "The learned potential PET-OMat, finite-difference Hessian to precondition DFT's relaxation, 2 runs (4 atoms): 8 to 10 s each on 4 vCPUs (Intel Xeon).", "VASP, MS2 relaxation (4 atoms, 400 k-points, 3 steps): 98 s on 4 vCPUs (AMD EPYC).", "VASP, MS2 relaxation (4 atoms, 2,025 k-points, 3 steps): 2.0 min on 16 vCPUs (AMD EPYC).", "VASP, MS2 single point with band energies (4 atoms, 800 k-points, bands at 153 k-points): 2.8 min on 4 vCPUs (AMD EPYC).", "Together these used 52 vCPU-minutes."]}}